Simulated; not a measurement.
{"formula": "AgNO3", "space_group": "R-3c", "property": "orbital make-up of the electronic states", "method": {"name": "r²SCAN, with Löwdin's projections of the states", "program": "our DFT code", "known_error": "In our tests on 61 crystals, our DFT code and VASP agreed within 0.05 eV on a centre and 1 point on a share nine times in ten, but another choice of orbitals often changes a share by 10 to 60% of itself, and typically moves a centre by 0.1 eV, or by 0.3 for an early metal's d and 0.7 for a metal's p."}, "notes": ["Our DFT code projects the states on free atoms' orbitals, made orthogonal by Löwdin's method, and our own script averages over energy, so counts and shares are approximate.", "A shell's centre is the mean energy of the middle 80% of its filled states, over all its element's atoms, and its marks are the means around their 10% and 90% points. Its count includes its share of the bonds, so a formally empty shell has one too.", "What a shell has below the lowest energy that is counted, as in the 2s bands of N, O and F, is left out, so its count can be short.", "Energies are from the valence-band top, and states are counted down to −12 eV. A shell may have gaps between its marks, so its centre is a mean and needn't be a level. Weight in a distant band can pull a mark far out, and the centre too.", "The shares of the highest filled and the lowest empty state are means over any states that are degenerate with them. Those within 0.3 eV can differ, since a flatter band nearby can outweigh that state.", "The rest of the states lies in shells that aren't named, such as most elements' outer s, or in no orbital, as between the atoms. Most metals' empty p shells aren't projected on, so their neighbours' counts and shares take in part of that weight.", "The remaining notes are on the crystal's structure and ground state.", "r²SCAN puts Cu's and Ag's filled d levels too high, so such a compound's gap is typically 0.8 to 1.5 eV too narrow, and can close."], "structure": {"cell": {"a": 5.154, "c": 17.066}, "sites": [["Ag", "6b", 0, 0, 0], ["N", "6a", 0, 0, 0.25], ["O", "18e", 0.2438, 0, 0.25]], "relaxed_in": "r²SCAN", "starting_structure": "a calculated one from the Alexandria database"}, "values": {"filled_shells": {"Ag 4d": {"electrons_per_atom": 9.9, "centre_eV": -1.47, "lower_mark_eV": -3.1, "upper_mark_eV": -0.5}, "N 2p": {"electrons_per_atom": 1.8, "centre_eV": -8.91, "lower_mark_eV": -9.2, "upper_mark_eV": -7.8}, "O 2p": {"electrons_per_atom": 4.5, "centre_eV": -4.5, "lower_mark_eV": -9.4, "upper_mark_eV": -1.2}}, "shares_within_0.3_eV_of_the_valence_band_top_percent": {"Ag 4d": 53, "O 2p": 45, "N 2p": 1, "the rest": 1}, "shares_within_0.3_eV_of_the_conduction_band_bottom_percent": {"O 2p": 43, "N 2p": 33, "Ag 4d": 2, "the rest": 21}, "shares_of_the_highest_filled_state_percent": {"O 2p": 53, "Ag 4d": 45, "N 2p": 2}, "shares_of_the_lowest_empty_state_percent": {"O 2p": 43, "N 2p": 33, "Ag 4d": 3, "the rest": 20}}, "ground_state": {"method": "r²SCAN", "program": "our DFT code", "energy_above_hull_meV_per_atom": 8, "magnetic_order": "none"}, "notes_on_the_results": {"notes": ["The remaining notes are on the crystal's structure and ground state.", "The crystal lies 8 meV per atom above another structure of this formula, one from the Materials Project in space group Pbca."]}, "run_times": {"this_property": ["Our DFT code, r²SCAN single point with density of states (10 atoms, 6×6×6 k-mesh, 13×13×13 k-mesh for the density of states): 16 s on 16 vCPUs (Intel Xeon)."]}}